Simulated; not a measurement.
{"formula": "MgMn4Si8O22", "space_group": "P1", "property": "electric field gradients and quadrupole couplings", "method": {"name": "r²SCAN+U (U = 1.7 eV on Mn)", "program": "dft", "known_error": "In our tests on 74 crystals, none a known magnet or with a U, 83 quadrupole couplings lay typically 10% from the measured ones, but small ones can be far off, and in four salts with nearly degenerate d orbitals Fe's Mössbauer splittings were mostly 1.6 to 3 times too large."}, "notes": ["The gradients are for atoms at rest. Vzz is the tensor's principal value of largest size. A coupling is the size of eQVzz/h, for the isotope's tabulated quadrupole moment Q (Stone, IAEA, INDC(NDS)-0833, 2021). A site's number counts its element's sites in the structure's order.", "The gradients are those of the magnetic state, whose order, uneven filling of the orbitals or slight distortion can give a site a gradient or an asymmetry that the structure's symmetry forbids. Where it makes a site's atoms differ, the largest is given. An NQR line leaves out the hyperfine field of that order, which would split it.", "The remaining notes are on the crystal's structure and ground state.", "In our tests on oxides, the gap in r²SCAN with a U missed measured ones by 0.5 eV on average, and was about as often too wide as too narrow.", "r²SCAN+U can choose the wrong magnetic order, or give one to a crystal that really has none."], "caution": "Some of these results are doubtful; see the notes after them.", "structure": {"cell": {"a": 7.081, "b": 7.594, "c": 8.627, "alpha": 96.96, "beta": 102.37, "gamma": 108.92}, "sites": [["Mg", "1a", -0.0007, -0.0003, 0], ["Mn", "1a", 0.0402, 0.3747, 0.523], ["Mn", "1a", 0.2972, 0.0973, 0.7667], ["Mn", "1a", 0.5021, 0.3798, 0.5414], ["Mn", "1a", 0.7827, 0.1341, 0.7434], ["Si", "1a", 0.1038, 0.9699, 0.3775], ["Si", "1a", 0.1982, 0.5445, 0.9033], ["Si", "1a", 0.3709, 0.7774, 0.5338], ["Si", "1a", 0.3986, 0.1521, 0.185], ["Si", "1a", 0.6283, 0.5272, 0.9321], ["Si", "1a", 0.6768, 0.9836, 0.3558], ["Si", "1a", 0.915, 0.7227, 0.7449], ["Si", "1a", 0.9242, 0.3743, 0.1174], ["O", "1a", 0.0807, 0.359, 0.7543], ["O", "1a", 0.1111, 0.5227, 0.0608], ["O", "1a", 0.1439, 0.7165, 0.8274], ["O", "1a", 0.1486, 0.7947, 0.4467], ["O", "1a", 0.1802, 0.9956, 0.2133], ["O", "1a", 0.2291, 0.1659, 0.515], ["O", "1a", 0.2983, 0.1621, 0.0037], ["O", "1a", 0.3195, 0.5629, 0.567], ["O", "1a", 0.4459, 0.5979, 0.9613], ["O", "1a", 0.4742, 0.3386, 0.3229], ["O", "1a", 0.4791, 0.9482, 0.6915], ["O", "1a", 0.5186, 0.8122, 0.4109], ["O", "1a", 0.5507, 0.3592, 0.7699], ["O", "1a", 0.5571, 0.0373, 0.1977], ["O", "1a", 0.7346, 0.4577, 0.0852], ["O", "1a", 0.7792, 0.1692, 0.5051], ["O", "1a", 0.7821, 0.5558, 0.5918], ["O", "1a", 0.8049, 0.7137, 0.8998], ["O", "1a", 0.8544, 0.1726, 0.9926], ["O", "1a", 0.8575, 0.9163, 0.3138], ["O", "1a", 0.9645, 0.9446, 0.7394], ["O", "1a", 0.9893, 0.3545, 0.3008]], "relaxed_in": "r²SCAN+U (U = 1.7 eV on Mn)", "starting_structure": "a calculated one from the Materials Project"}, "values": {"sites": {"Mg": {"Vzz_1e21_V_per_m2": -1.49, "asymmetry": 0.6, "isotope": "25Mg", "quadrupole_coupling_size_MHz": 7.16, "highest_NQR_line_MHz": 2.02}, "Mn1": {"Vzz_1e21_V_per_m2": 4.22, "asymmetry": 0.7, "Vzz_axis": "at 87° to its shortest bond (to O)", "isotope": "55Mn", "quadrupole_coupling_size_MHz": 33.7, "highest_NQR_line_MHz": 9.36}, "Mn2": {"Vzz_1e21_V_per_m2": -5.47, "asymmetry": 0.54, "Vzz_axis": "at 25° to its shortest bond (to O)", "isotope": "55Mn", "quadrupole_coupling_size_MHz": 43.7, "highest_NQR_line_MHz": 12.5}, "Mn3": {"Vzz_1e21_V_per_m2": -2.51, "asymmetry": 0.9, "Vzz_axis": "towards a neighbouring O", "isotope": "55Mn", "quadrupole_coupling_size_MHz": 20.0, "highest_NQR_line_MHz": 5.38}, "Mn4": {"Vzz_1e21_V_per_m2": 8.08, "asymmetry": 0.22, "Vzz_axis": "at 88° to its shortest bond (to O)", "isotope": "55Mn", "quadrupole_coupling_size_MHz": 64.5, "highest_NQR_line_MHz": 19.2}, "Si1": {"Vzz_1e21_V_per_m2": 1.32, "asymmetry": 0.52}, "Si2": {"Vzz_1e21_V_per_m2": 1.61, "asymmetry": 0.36}, "Si3": {"Vzz_1e21_V_per_m2": -2.58, "asymmetry": 0.6}, "Si4": {"Vzz_1e21_V_per_m2": 5.32, "asymmetry": 0.64}, "Si5": {"Vzz_1e21_V_per_m2": -2.05, "asymmetry": 0.96}, "Si6": {"Vzz_1e21_V_per_m2": -0.79, "asymmetry": 0.94}, "Si7": {"Vzz_1e21_V_per_m2": -4.64, "asymmetry": 0.8}, "Si8": {"Vzz_1e21_V_per_m2": -2.35, "asymmetry": 0.88}, "O1": {"Vzz_1e21_V_per_m2": 5.38, "asymmetry": 0.87, "isotope": "17O", "quadrupole_coupling_size_MHz": 3.33, "highest_NQR_line_MHz": 0.9}, "O2": {"Vzz_1e21_V_per_m2": 8.97, "asymmetry": 0.24, "isotope": "17O", "quadrupole_coupling_size_MHz": 5.55, "highest_NQR_line_MHz": 1.65}, "O3": {"Vzz_1e21_V_per_m2": 7.93, "asymmetry": 0.41, "isotope": "17O", "quadrupole_coupling_size_MHz": 4.91, "highest_NQR_line_MHz": 1.43}, "O4": {"Vzz_1e21_V_per_m2": 7.86, "asymmetry": 0.38, "isotope": "17O", "quadrupole_coupling_size_MHz": 4.87, "highest_NQR_line_MHz": 1.42}, "O5": {"Vzz_1e21_V_per_m2": 6.56, "asymmetry": 0.82, "isotope": "17O", "quadrupole_coupling_size_MHz": 4.06, "highest_NQR_line_MHz": 1.11}, "O6": {"Vzz_1e21_V_per_m2": 5.58, "asymmetry": 0.44, "isotope": "17O", "quadrupole_coupling_size_MHz": 3.46, "highest_NQR_line_MHz": 1.0}, "O7": {"Vzz_1e21_V_per_m2": 5.41, "asymmetry": 0.38, "isotope": "17O", "quadrupole_coupling_size_MHz": 3.35, "highest_NQR_line_MHz": 0.978}, "O8": {"Vzz_1e21_V_per_m2": -7.49, "asymmetry": 0.66, "isotope": "17O", "quadrupole_coupling_size_MHz": 4.64, "highest_NQR_line_MHz": 1.3}, "O9": {"Vzz_1e21_V_per_m2": 9.25, "asymmetry": 0.27, "isotope": "17O", "quadrupole_coupling_size_MHz": 5.72, "highest_NQR_line_MHz": 1.69}, "O10": {"Vzz_1e21_V_per_m2": 8.41, "asymmetry": 0.53, "isotope": "17O", "quadrupole_coupling_size_MHz": 5.2, "highest_NQR_line_MHz": 1.49}, "O11": {"Vzz_1e21_V_per_m2": -4.92, "asymmetry": 0.96, "isotope": "17O", "quadrupole_coupling_size_MHz": 3.04, "highest_NQR_line_MHz": 0.811}, "O12": {"Vzz_1e21_V_per_m2": 8.78, "asymmetry": 0.18, "isotope": "17O", "quadrupole_coupling_size_MHz": 5.44, "highest_NQR_line_MHz": 1.62}, "O13": {"Vzz_1e21_V_per_m2": 5.33, "asymmetry": 0.82, "isotope": "17O", "quadrupole_coupling_size_MHz": 3.3, "highest_NQR_line_MHz": 0.899}, "O14": {"Vzz_1e21_V_per_m2": 8.21, "asymmetry": 0.48, "isotope": "17O", "quadrupole_coupling_size_MHz": 5.08, "highest_NQR_line_MHz": 1.46}, "O15": {"Vzz_1e21_V_per_m2": 8.71, "asymmetry": 0.25, "isotope": "17O", "quadrupole_coupling_size_MHz": 5.39, "highest_NQR_line_MHz": 1.6}, "O16": {"Vzz_1e21_V_per_m2": -5.99, "asymmetry": 0.71, "isotope": "17O", "quadrupole_coupling_size_MHz": 3.71, "highest_NQR_line_MHz": 1.03}, "O17": {"Vzz_1e21_V_per_m2": 7.0, "asymmetry": 0.73, "isotope": "17O", "quadrupole_coupling_size_MHz": 4.33, "highest_NQR_line_MHz": 1.2}, "O18": {"Vzz_1e21_V_per_m2": -6.99, "asymmetry": 0.96, "isotope": "17O", "quadrupole_coupling_size_MHz": 4.33, "highest_NQR_line_MHz": 1.15}, "O19": {"Vzz_1e21_V_per_m2": 5.68, "asymmetry": 0.87, "isotope": "17O", "quadrupole_coupling_size_MHz": 3.51, "highest_NQR_line_MHz": 0.949}, "O20": {"Vzz_1e21_V_per_m2": 8.49, "asymmetry": 0.39, "isotope": "17O", "quadrupole_coupling_size_MHz": 5.25, "highest_NQR_line_MHz": 1.53}, "O21": {"Vzz_1e21_V_per_m2": 4.07, "asymmetry": 0.53, "isotope": "17O", "quadrupole_coupling_size_MHz": 2.52, "highest_NQR_line_MHz": 0.719}, "O22": {"Vzz_1e21_V_per_m2": 9.44, "asymmetry": 0.22, "isotope": "17O", "quadrupole_coupling_size_MHz": 5.84, "highest_NQR_line_MHz": 1.74}}}, "ground_state": {"method": "r²SCAN+U", "program": "dft", "energy_above_hull_meV_per_atom": 73, "magnetic_order": "ferrimagnetic"}, "notes_on_the_results": {"notes": ["By Löwdin's projections, Mn1's d orbitals hold 4.98 electrons, and dxy + dx²−y² − (dxz + dyz)/2 − dz² is −0.33, with z along the axis of Vzz; Mn2's d orbitals hold 5.20 electrons, and dxy + dx²−y² − (dxz + dyz)/2 − dz² is −0.03, with z along the axis of Vzz; Mn4's d orbitals hold 5.20 electrons, and dxy + dx²−y² − (dxz + dyz)/2 − dz² is +0.03, with z along the axis of Vzz. These counts move charge from anions to cations, so they compare only between sites with like neighbours, and to about 0.03 electron. A positive imbalance makes Vzz more positive, but uneven p orbitals, which aren't counted, often outweigh it.", "Where the asymmetry is near 1, Vzz's sign and axis say little.", "The remaining notes are on the crystal's structure and ground state.", "The electrons with a U may settle in several states, and this is the lowest that a search found in this cell."]}, "run_times": {"this_property": ["r²SCAN+U single point with electric field gradients (35 atoms, 96 k-points, spin-polarised): 2.1 min on 16 vCPUs (Intel Xeon).", "r²SCAN+U single point (35 atoms, 96 k-points, spin-polarised): 3.9 min on 16 vCPUs (Intel Xeon).", "Together these used 97 vCPU-minutes."]}}